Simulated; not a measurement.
{"formula": "CuFeIO6", "space_group": "Pc", "property": "band gap", "method": {"name": "HSE06, without phonons or spin–orbit coupling, but for the values that name the coupling", "program": "dft", "known_error": "In our tests on 44 magnetic insulators of 3d metals, HSE06 missed the measured gap, mostly an edge of absorption, by 0.7 eV on average, and was usually too wide."}, "notes": ["Whether the gap is direct is judged in the zone of the magnetic cell, which is twice as large as the crystal's primitive cell and folds its bands.", "Excitations within a partly filled d shell can absorb light far below this gap.", "That is with the moments along c, and is only an estimate, since a magnet's band edges may be other states in the two methods.", "The remaining notes are on the crystal's structure and ground state.", "r²SCAN can choose the wrong magnetic order, or give one to a crystal that really has none."], "caution": "The crystal's structure or ground state is in some doubt; see the notes after the results.", "structure": {"cell": {"a": 4.628, "b": 4.621, "c": 10.051, "beta": 115.57}, "sites": [["Cu", "2a", 0, 0.2395, 0], ["Fe", "2a", 0.3345, 0.265, 0.3287], ["I", "2a", 0.6729, 0.2383, 0.666], ["O", "2a", 0.0213, 0.4251, 0.8263], ["O", "2a", 0.3331, 0.0559, 0.506], ["O", "2a", 0.3922, 0.4795, 0.1738], ["O", "2a", 0.6296, 0.0315, 0.8158], ["O", "2a", 0.7087, 0.4381, 0.5085], ["O", "2a", 0.9711, 0.0532, 0.1666]], "relaxed_in": "r²SCAN", "starting_structure": "a calculated one from the Alexandria database"}, "values": {"band_gap_eV": 2.75, "gap_type": "direct", "least_direct_gap_eV": 2.75, "band_gap_with_spin_orbit_eV": 2.74}, "ground_state": {"method": "r²SCAN", "program": "dft", "energy_above_hull_meV_per_atom": 19, "band_gap_eV": 0.7, "band_gap_with_spin_orbit_eV": 0.69, "magnetic_order": "antiferromagnetic"}, "notes_on_the_results": {"notes": ["The gap with spin–orbit coupling is HSE06's, less the 0.01 eV that the coupling takes from the gap in r²SCAN on this structure.", "The remaining notes are on the crystal's structure and ground state.", "The crystal's relaxation began in space group P4_2nm with 18 atoms in the primitive cell, and didn't keep that symmetry.", "Against the structure on which the magnetic orders were first compared, the lowest one's relaxation strains the crystal by up to 2.2% and shifts atoms by up to 0.15 Å."]}, "run_times": {"this_property": ["HSE06 single point with band energies (36 atoms, 20 k-points, bands at 11 k-points, spin-polarised): 4.3 min on 16 vCPUs (Intel Xeon)."]}}